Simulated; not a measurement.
{"title": "First ligand exchange, on Si₀.₅Ge₀.₅(100), with OH on each dimer's Si and H on its Ge, on alternate sides of the row: ZnEt₂ binds at O–H and loses Et as C₂H₆", "sort": "first ligand exchange", "process": "Steps of this sort occur in a precursor's half-cycle of atomic layer deposition. These molecules and this surface are one of many combinations that were calculated for comparison, and need not be a working process.", "equation": "O–H* + ZnEt₂ → O–ZnEt* + C₂H₆", "notation": "A star marks what is bound to the surface. Et is ethyl.", "surface": "Si₀.₅Ge₀.₅(100), with OH on each dimer's Si and H on its Ge, on alternate sides of the row", "molecules": ["ZnEt₂, diethylzinc (DEZ)", "C₂H₆, ethane"], "series": [{"series": "on several surfaces: ZnEt₂ binds at X–H and loses Et as C₂H₆", "what_changes": "the surface", "here": "Si₀.₅Ge₀.₅(100), with OH on each dimer's Si and H on its Ge, on alternate sides of the row"}], "method": {"slab": "The slab was cut from the bulk crystal, with 7 atomic layers and an H-capped back. The lowest 2 layers and their H are held. The best arrangements from annealing with the learned potential PET-MAD-S were at most 0.01 eV lower in DFT. The cell has r²SCAN+rVV10's own lattice constants. The alloy is one random arrangement, with each layer half Ge and every dimer Si–Ge, whereas Ge gathers at a real face. For this record DFT relaxed all but the 32 held atoms of the slab's 84 (Ge₂₈Si₂₈H₂₄O₄), in a periodic cell of 11.07 by 11.07 Å at 90° (1.22 nm²) that is 27.5 Å high.", "dft": "Plane-wave PAW DFT in our DFT code, with a cutoff of 540 eV (around which the plane waves fade out), a 2×2 mesh of k-points shifted from Γ by 0.5 and 0.5 of a step, Gaussian smearing of 0.01 eV and a dipole correction. Each gas is one molecule in a box, at the same cutoff. Structures were converged on r²SCAN+rVV10's own forces, to 0.03 eV/Å unless a doubt says otherwise, by our optimiser, in which a learned potential only chooses the next point. Each energy is then a single point with a search for lower electronic states, magnetic ones included. The values in HSE06-D3(BJ), rev-vdW-DF2, RPBE and ωB97M-V are such single points on r²SCAN+rVV10's structures, and not those methods' own minima or saddles. RPBE has no dispersion term, so can put a state that dispersion binds, as it does a large adsorbed molecule, far too high.", "search": "Paths were searched with the potential PET-MAD (PET-MAD-S 1.6, learned from r²SCAN without spin), with D3(BJ) added. From 2 choices of reacting atoms it relaxed 224 poses with the bonds half made, tried to climb from 32 of them to saddles, and drove the bonds from 20 other starts, and found 51 paths, repeats included. A second learned potential made 181 further searches for saddles and relaxed 200 poses of the adsorbed gas. 6 of the lowest paths were then tried in DFT. The record gives one that runs downhill from the gas if there is one, and otherwise the lowest, preferring those without side reactions. Each saddle has a negative curvature in DFT, and was followed down on both sides. A lower path, or another reaction altogether, may exist. Any barrier between the gas and the path's start wasn't searched for in DFT.", "clusters": "A value “on a cluster” is the slab's in ωB97M-V, plus the named method's less ωB97M-V's on C4H14OSiZn, which is cut from each structure around the reacting atoms, with H on its 3 cut bonds. A gas is its own cluster. Those runs are our DFT code's, all-electron and scalar-relativistic, with the functionals in x2c-TZVPPall with added diffuse functions, and with no counterpoise correction. CCSD(T) is on restricted Hartree–Fock orbitals, with a frozen core and frozen natural orbitals, in x2c-TZVPPall, and MP2 adds the step to x2c-QZVPPall with diffuse functions, without extrapolating. Whatever the cluster leaves out, such as most of a molecule's binding by dispersion, stays the hybrid's. As a test of the cut, the change from r²SCAN+rVV10 to ωB97M-V in the barrier differs by 0.00 eV between cluster and slab, or 0% of that value.", "zero_point_terms": "They are harmonic, from the vibrations of 18 atoms at and around the reacting bonds, with all the others held. Each is for r²SCAN+rVV10's own states, and needn't suit a method whose value is between others.", "warnings": "The optimiser's points go through the program's interface for dynamics, which can warn of a trajectory's energy whenever the search jumps to an unrelated structure. A real change of electronic state at a given structure shows against its single point, and is then listed as a doubt."}, "known_errors": ["This sort of step missed our check against measurements. Against 4 measured apparent activation energies, of silanes with silica's OH and of water with Al–CH₃, with zero-point terms added, r²SCAN+rVV10 was off by 0.27 eV on average (31% of their mean size), and too low in 2. On the same structures the error was 0.26 eV (30%) in HSE06-D3(BJ), 0.28 eV (33%) in rev-vdW-DF2, 0.48 eV (56%) in RPBE. Of 5 differences over 0.3 eV between those cases, r²SCAN+rVV10 had the right sign in 3, and was off by 0.45 eV (55%) on average. One reference was measured in supercritical CO₂, and one is our slope through two measured rates. No barrier of a metal precursor, or on a nitride, was checked. As a rough test of energies, one molecule's ligand exchanges in r²SCAN+rVV10 released this share of a whole cycle's measured heat, which includes the film's condensation: 72% for Al₂O₃.", "In 97 random steps of this kind, searched with one potential, a second search with twice the tries found a path more than 0.1 eV lower, or one with no barrier, in 16, where barriers averaged 0.9 eV. Three slower ones hadn't ended, and neither search can find a mechanism that wasn't among its routes.", "On our structures, mostly of non-metals, VASP's single points repeated 133 of r²SCAN+rVV10's barriers to 0.008 eV on average (1% of their mean size), and 159 reaction energies to 0.012 eV (1%). A finer k-mesh moved such values by under 0.01 eV on average (under 1%), and by 0.17 eV at most.", "Energies are electronic ones, extrapolated to no smearing, with no zero-point, thermal or entropy terms and no spin–orbit coupling. They hold for this slab and coverage, and the slab's size wasn't varied for this case."], "reacting_bonds": {"site_and_mechanism": "at an OH bonded to one Si, with that group's own hydrogen", "bonds_to_form": ["H80–C94", "Zn85–O79"], "bonds_to_break": ["O79–H80", "Zn85–C94"]}, "outcome": "One saddle was found on the path.", "values": [{"quantity": "barrier", "definition": "The energy of the saddle less that of the adsorbed complex. The path itself starts 0.06 eV above the latter, and no barrier between those two was calculated.", "eV": {"r²SCAN+rVV10": 0.81, "CCSD(T) on a cluster": 0.94, "HSE06-D3(BJ)": 0.84, "rev-vdW-DF2": 0.77, "RPBE": 0.75, "ωB97M-V": 1.0}, "agreement": "The slab's 4 methods with dispersion span 0.23 eV, or 28% of r²SCAN+rVV10's value.", "zero_point_term_to_add_eV": {"r²SCAN+rVV10": -0.11}}, {"quantity": "saddle's energy from the gas", "definition": "The energy of the saddle less that of the reactants apart. It's negative where the saddle lies below the gas's level.", "eV": {"r²SCAN+rVV10": -0.03, "CCSD(T) on a cluster": 0.11, "HSE06-D3(BJ)": -0.01, "rev-vdW-DF2": 0.12, "RPBE": 1.08, "ωB97M-V": 0.17}, "agreement": "The slab's 4 methods with dispersion lie on both sides of zero, and span 0.20 eV.", "zero_point_term_to_add_eV": {"r²SCAN+rVV10": -0.06}}, {"quantity": "reverse barrier", "definition": "The energy of the saddle less that of the path's end.", "eV": {"r²SCAN+rVV10": 1.69, "CCSD(T) on a cluster": 1.82, "HSE06-D3(BJ)": 1.71, "rev-vdW-DF2": 1.68, "RPBE": 1.91, "ωB97M-V": 1.84}, "agreement": "The slab's 4 methods with dispersion span 0.16 eV, or 9% of r²SCAN+rVV10's value.", "zero_point_term_to_add_eV": {"r²SCAN+rVV10": -0.15}}, {"quantity": "largest rise", "definition": "Each method's own largest rise from one state to a later one, between the reactants and the products, among the states that it calculated. In r²SCAN+rVV10 it's from the adsorbed complex to the saddle.", "eV": {"r²SCAN+rVV10": 0.81, "CCSD(T) on a cluster": 0.94, "HSE06-D3(BJ)": 0.84, "rev-vdW-DF2": 0.77, "RPBE": 1.08, "ωB97M-V": 1.0}, "agreement": "The slab's 4 methods with dispersion span 0.23 eV, or 28% of r²SCAN+rVV10's value.", "zero_point_term_to_add_eV": {"r²SCAN+rVV10": -0.11}}, {"quantity": "adsorption energy", "definition": "The energy of the adsorbed complex less that of the reactants apart. It's negative where the gas binds, before it reacts. Only places near the reacting sites were searched.", "eV": {"r²SCAN+rVV10": -0.83, "CCSD(T) on a cluster": -0.84, "HSE06-D3(BJ)": -0.85, "rev-vdW-DF2": -0.65, "RPBE": 0.33, "ωB97M-V": -0.83}, "agreement": "The slab's 4 methods with dispersion agree on the sign, and span 0.20 eV, or 24% of r²SCAN+rVV10's value. RPBE, without dispersion, has the opposite sign to r²SCAN+rVV10.", "zero_point_term_to_add_eV": {"r²SCAN+rVV10": 0.05}}, {"quantity": "reaction energy", "definition": "The energy of the products apart less that of the reactants apart. It's negative where the step releases energy. The surface after was relaxed from this path's end, and may not be in its lowest form.", "eV": {"r²SCAN+rVV10": -1.46, "CCSD(T) on a cluster": -1.43, "HSE06-D3(BJ)": -1.46, "rev-vdW-DF2": -1.36, "RPBE": -0.98, "ωB97M-V": -1.41}, "agreement": "The slab's 4 methods with dispersion agree on the sign, and span 0.10 eV, or 7% of r²SCAN+rVV10's value. RPBE, without dispersion, has the same sign as r²SCAN+rVV10.", "zero_point_term_to_add_eV": {"r²SCAN+rVV10": 0.06}}, {"quantity": "reaction energy before anything leaves", "definition": "The energy of the path's end less that of the reactants apart.", "eV": {"r²SCAN+rVV10": -1.71, "CCSD(T) on a cluster": -1.71, "HSE06-D3(BJ)": -1.72, "rev-vdW-DF2": -1.56, "RPBE": -0.82, "ωB97M-V": -1.67}, "agreement": "The slab's 4 methods with dispersion agree on the sign, and span 0.16 eV, or 9% of r²SCAN+rVV10's value. RPBE, without dispersion, has the same sign as r²SCAN+rVV10.", "zero_point_term_to_add_eV": {"r²SCAN+rVV10": 0.09}}, {"quantity": "desorption energy of what leaves", "definition": "The energy of the products apart less that of the path's end. It includes the surface's relaxation afterwards, and no barrier to it was searched for.", "eV": {"r²SCAN+rVV10": 0.25, "CCSD(T) on a cluster": 0.28, "HSE06-D3(BJ)": 0.26, "rev-vdW-DF2": 0.2, "RPBE": -0.16, "ωB97M-V": 0.26}, "agreement": "The slab's 4 methods with dispersion agree on the sign, and span 0.06 eV, or 24% of r²SCAN+rVV10's value. RPBE, without dispersion, has the opposite sign to r²SCAN+rVV10.", "zero_point_term_to_add_eV": {"r²SCAN+rVV10": -0.03}}], "rate_constants": {"about": "log₁₀ of rates in s⁻¹ over one saddle at one site, by harmonic transition-state theory. Each takes its method's energies, and r²SCAN+rVV10's quantum vibrations of the atoms that the zero-point terms cover, with those under 50 cm⁻¹ raised to that. The spread is that of the methods with dispersion. It isn't the whole error, since tunnelling, other paths, anharmonic motion and the other atoms' entropy are left out. None is given where a barrier is too low for the theory, or from a molecule that the method binds by under 3kT. They haven't been checked against measurements, and aren't rates of growth or etching.", "tables": [{"of": "From the gas over the saddle. It's for a free site and an ideal gas at 1 Torr, and holds while adsorbed molecules mostly desorb again. None is given where they would mostly fill the site.", "rates": [{"celsius": 100, "log10_per_second": {"r²SCAN+rVV10": 0.6, "CCSD(T) on a cluster": -1.2, "HSE06-D3(BJ)": 0.3, "rev-vdW-DF2": -1.5, "RPBE": -14.4, "ωB97M-V": -2.0}, "spread_in_decades": 2.6}, {"celsius": 200, "log10_per_second": {"r²SCAN+rVV10": 0.4, "CCSD(T) on a cluster": -1.0, "HSE06-D3(BJ)": 0.2, "rev-vdW-DF2": -1.2, "RPBE": -11.4, "ωB97M-V": -1.7}, "spread_in_decades": 2.1}, {"celsius": 300, "log10_per_second": {"r²SCAN+rVV10": 0.3, "CCSD(T) on a cluster": -0.8, "HSE06-D3(BJ)": 0.2, "rev-vdW-DF2": -1.0, "RPBE": -9.4, "ωB97M-V": -1.4}, "spread_in_decades": 1.7}, {"celsius": 400, "log10_per_second": {"r²SCAN+rVV10": 0.3, "CCSD(T) on a cluster": -0.7, "HSE06-D3(BJ)": 0.1, "rev-vdW-DF2": -0.8, "RPBE": -8.0, "ωB97M-V": -1.2}, "spread_in_decades": 1.5}]}, {"of": "From the adsorbed complex over the saddle. The molecule can desorb instead, so this doesn't rank gases by how readily they react.", "rates": [{"celsius": 100, "log10_per_second": {"r²SCAN+rVV10": 3.2, "CCSD(T) on a cluster": 1.3, "HSE06-D3(BJ)": 2.7, "rev-vdW-DF2": 3.6, "RPBE": null, "ωB97M-V": 0.6}, "spread_in_decades": 3.0}, {"celsius": 200, "log10_per_second": {"r²SCAN+rVV10": 5.2, "CCSD(T) on a cluster": 3.7, "HSE06-D3(BJ)": 4.8, "rev-vdW-DF2": 5.6, "RPBE": null, "ωB97M-V": 3.2}, "spread_in_decades": 2.4}, {"celsius": 300, "log10_per_second": {"r²SCAN+rVV10": 6.5, "CCSD(T) on a cluster": 5.3, "HSE06-D3(BJ)": 6.2, "rev-vdW-DF2": 6.8, "RPBE": null, "ωB97M-V": 4.8}, "spread_in_decades": 2.0}, {"celsius": 400, "log10_per_second": {"r²SCAN+rVV10": 7.4, "CCSD(T) on a cluster": 6.4, "HSE06-D3(BJ)": 7.2, "rev-vdW-DF2": 7.7, "RPBE": null, "ωB97M-V": 6.0}, "spread_in_decades": 1.7}]}, {"of": "Backwards from the path's end over the saddle. The molecule can desorb instead, so this doesn't rank gases by how readily they react.", "rates": [{"celsius": 100, "log10_per_second": {"r²SCAN+rVV10": -8.7, "CCSD(T) on a cluster": -10.5, "HSE06-D3(BJ)": -9.0, "rev-vdW-DF2": -8.6, "RPBE": null, "ωB97M-V": -10.7}, "spread_in_decades": 2.1}, {"celsius": 200, "log10_per_second": {"r²SCAN+rVV10": -4.3, "CCSD(T) on a cluster": -5.7, "HSE06-D3(BJ)": -4.5, "rev-vdW-DF2": -4.3, "RPBE": null, "ωB97M-V": -5.9}, "spread_in_decades": 1.6}, {"celsius": 300, "log10_per_second": {"r²SCAN+rVV10": -1.4, "CCSD(T) on a cluster": -2.6, "HSE06-D3(BJ)": -1.6, "rev-vdW-DF2": -1.4, "RPBE": null, "ωB97M-V": -2.8}, "spread_in_decades": 1.4}, {"celsius": 400, "log10_per_second": {"r²SCAN+rVV10": 0.6, "CCSD(T) on a cluster": -0.4, "HSE06-D3(BJ)": 0.4, "rev-vdW-DF2": null, "RPBE": null, "ωB97M-V": -0.5}}]}]}, "notes": ["A separate search over sites and conformers found no product of this equation alone that lies more than 0.05 eV below this path's."], "states": {"about": "All of these are r²SCAN+rVV10's, unless a key names another method. An atom's number is its place in the cell, and a bonded neighbour is any atom within about 1.3 times the sum of the covalent radii, which at a saddle can be a mere contact. Energies count from the surface before the step, with any arriving gas far away. An imaginary wavenumber is from DFT's curvature along a direction that the optimiser's model gave, so its size is a lower limit. Stiff vibrations are the harmonic ones above 1300 cm⁻¹, of the atoms around the reacting bonds alone. Bader's charges are left out where their basins were doubtful, and on a slab with covalent bonds between like atoms, where their signs can mislead. Löwdin's are on another scale, and are too positive by the electrons that their orbitals miss, as their mean shows. A slab's gap and edges are those of the whole thin slab at its k-points, surface states and underside included, so they aren't the material's own. Those points omit Γ, so they can overstate even the slab's gap, and serve only to compare states. Where a molecule has no bound empty level, its LUMO is a state of its box. The dipole is the whole cell's, and is positive where its positive end is on top.", "in_order": [{"state": "the surface before the step", "is": "a minimum", "lengths_Å": {"O79–H80": 0.96}, "stiff_vibrations_per_cm": [3835], "bonded_neighbours_Å": {"O79": "H80 0.96, Si53 1.66", "H80": "O79 0.96"}, "loewdin_charges_e": {"O79": -0.74, "H80": 0.43, "mean of all atoms": 0.04}, "gap_eV": {"r²SCAN+rVV10": 1.48, "HSE06-D3(BJ)": 1.89}, "band_edges_from_the_vacuum_eV": {"r²SCAN+rVV10": {"highest_filled": -4.72, "lowest_empty": -3.24}, "HSE06-D3(BJ)": {"highest_filled": -4.98, "lowest_empty": -3.09}}, "dipole_e_Å": 0.23}, {"state": "the arriving gas", "is": "a molecule of ZnC₄H₁₀", "lengths_Å": {"Zn85–C94": 1.93}, "bonded_neighbours_Å": {"Zn85": "C94 1.93, C87 1.93", "C94": "H98 1.10, H99 1.10, C93 1.53, Zn85 1.93"}, "loewdin_charges_e": {"Zn85": 1.12, "C94": -0.78, "mean of all atoms": 0.04}, "homo_lumo_gap_eV": {"r²SCAN+rVV10": 5.15, "HSE06-D3(BJ)": 5.59}}, {"state": "the adsorbed complex", "is": "a minimum off the path, the lowest that was found with the gas whole, which may lie at another site", "energy_eV": -0.83, "lengths_Å": {"Zn85–C94": 1.94, "Zn85–O79": 2.45, "Zn85–H81": 2.44}, "bonded_neighbours_Å": {"O79": "H80 0.96, Si53 1.68", "H81": "Ge54 1.55", "Zn85": "C94 1.94, C87 1.95", "C94": "H99 1.10, H98 1.10, C93 1.53, Zn85 1.94"}, "loewdin_charges_e": {"O79": -0.76, "H81": -0.06, "Zn85": 1.19, "C94": -0.75, "mean of all atoms": 0.03}, "gap_eV": {"r²SCAN+rVV10": 1.5, "HSE06-D3(BJ)": 1.91}, "dipole_e_Å": 0.12}, {"state": "the path's start", "is": "a minimum", "energy_eV": -0.77, "lengths_Å": {"H80–C94": 3.94, "Zn85–O79": 2.41, "O79–H80": 0.97, "Zn85–C94": 1.94}}, {"state": "the saddle", "is": "a saddle", "energy_eV": -0.03, "lengths_Å": {"H80–C94": 1.42, "Zn85–O79": 2.18, "O79–H80": 1.23, "Zn85–C94": 2.09}, "angles_deg": {"O79–H80–C94": 171, "Zn85–C94–H80": 57, "H80–O79–Zn85": 55, "C94–Zn85–O79": 76}, "imaginary_wavenumber_per_cm": 1238, "bonded_neighbours_Å": {"O79": "H80 1.23, Si53 1.63, Zn85 2.18", "H80": "O79 1.23, Zn85 1.79", "Zn85": "H80 1.79, C87 1.92, C94 2.09, O79 2.18", "C94": "H98 1.10, H99 1.10, C93 1.53, Zn85 2.09"}, "loewdin_charges_e": {"O79": -0.86, "H80": 0.26, "Zn85": 1.27, "C94": -0.68, "mean of all atoms": 0.03}, "gap_eV": {"r²SCAN+rVV10": 1.47, "HSE06-D3(BJ)": 1.88}, "dipole_e_Å": 0.34}, {"state": "the path's end", "is": "a minimum", "energy_eV": -1.71, "lengths_Å": {"H80–C94": 1.09, "Zn85–O79": 1.78, "O79–H80": 2.73, "Zn85–C94": 3.24}, "bonded_neighbours_Å": {"O79": "Si53 1.62, Zn85 1.78", "H80": "C94 1.09", "Zn85": "O79 1.78, C87 1.91", "C94": "H80 1.09, H98 1.09, H99 1.10, C93 1.52"}, "loewdin_charges_e": {"O79": -0.98, "H80": 0.19, "Zn85": 1.26, "C94": -0.43, "mean of all atoms": 0.03}, "gap_eV": {"r²SCAN+rVV10": 1.47, "HSE06-D3(BJ)": 1.88}, "dipole_e_Å": 0.37}, {"state": "the surface after the step", "is": "a minimum", "lengths_Å": {"Zn85–O79": 1.78}, "bonded_neighbours_Å": {"O79": "Si53 1.62, Zn85 1.78", "Zn85": "O79 1.78, C87 1.91"}, "loewdin_charges_e": {"O79": -0.98, "Zn85": 1.25, "mean of all atoms": 0.04}, "gap_eV": {"r²SCAN+rVV10": 1.47, "HSE06-D3(BJ)": 1.88}, "band_edges_from_the_vacuum_eV": {"r²SCAN+rVV10": {"highest_filled": -4.49, "lowest_empty": -3.02}, "HSE06-D3(BJ)": {"highest_filled": -4.75, "lowest_empty": -2.87}}, "dipole_e_Å": 0.37}, {"state": "the leaving gas", "is": "a molecule of C₂H₆", "lengths_Å": {"H80–C94": 1.09}, "bonded_neighbours_Å": {"H80": "C94 1.09", "C94": "H98 1.09, H99 1.09, H80 1.09, C93 1.52"}, "loewdin_charges_e": {"H80": 0.2, "C94": -0.44, "mean of all atoms": 0.04}, "homo_lumo_gap_eV": {"r²SCAN+rVV10": 8.37, "HSE06-D3(BJ)": 8.77}}]}, "structures": {"about": "Positions in Å of the reacting groups and the atoms that hold them, with the vacuum along +z. The slab is periodic in its plane, so two bonded atoms may be printed a cell apart. The minima and saddles are r²SCAN+rVV10's.", "the path's start": "Si53 10.50 6.06 15.12; O79 10.85 5.61 16.70; H80 10.09 5.23 17.16; Zn85 12.52 4.28 17.80; C86 11.83 1.71 19.02; C87 11.26 2.85 18.17; H88 11.10 0.91 19.20; H89 12.71 1.25 18.55; H90 12.17 2.05 19.99; H91 10.39 3.28 18.69; H92 10.87 2.48 17.22; C93 13.65 6.79 18.71; C94 13.96 5.59 17.81; H95 13.51 6.48 19.75; H96 14.45 7.54 18.70; H97 12.73 7.29 18.40; H98 14.13 5.91 16.77; H99 14.85 5.07 18.17", "the saddle": "Si53 10.57 6.01 15.19; O79 11.03 5.56 16.68; H80 12.22 5.66 17.01; Zn85 12.15 4.04 17.77; C86 12.35 1.42 19.11; C87 11.37 2.48 18.59; H88 11.83 0.54 19.50; H89 13.05 1.09 18.34; H90 12.97 1.81 19.92; H91 10.75 2.85 19.42; H92 10.68 2.06 17.87; C93 13.61 6.56 18.72; C94 13.54 5.59 17.53; H95 13.45 6.04 19.67; H96 14.58 7.05 18.78; H97 12.84 7.33 18.64; H98 13.84 6.09 16.61; H99 14.32 4.82 17.62", "the path's end": "Si53 10.53 6.02 15.19; O79 10.85 5.57 16.71; H80 12.84 6.12 18.48; Zn85 10.82 4.04 17.62; C86 12.00 1.86 19.18; C87 10.68 2.47 18.69; H88 11.83 0.91 19.70; H89 12.70 1.67 18.36; H90 12.52 2.52 19.87; H91 10.04 2.72 19.54; H92 10.12 1.74 18.09; C93 14.81 5.64 19.29; C94 13.67 5.43 18.31; H95 14.48 5.48 20.32; H96 15.63 4.96 19.09; H97 15.19 6.66 19.22; H98 14.00 5.57 17.28; H99 13.28 4.40 18.38"}, "run_times": ["search for the step's paths with the learned potential PET-MAD and D3(BJ) (99 atoms): 2,690 s on 16 vCPUs (AMD EPYC).", "first guesses at the step's saddles with the learned potential PET-MAD and D3(BJ) (99 atoms): 352 s on 16 vCPUs (AMD EPYC).", "searches for saddles and their ends with a learned potential, and not DFT, 3 runs (99 atoms): 15 to 143 s each on one shared H100.", "turning groups about their bonds, with no energies: 2 s on 4 vCPUs (AMD EPYC).", "relaxations with a learned potential, and not DFT, 2 runs (91 to 99 atoms): 32 to 39 s each on one shared H100.", "checks of the proposed structures with the learned potential PET-MAD and D3(BJ), 2 runs (99 atoms): 38 to 155 s each on 8 vCPUs (AMD EPYC).", "r²SCAN+rVV10 relaxation in our DFT code, with the learned potential PET-MAD choosing the steps, 10 runs (84 to 99 atoms): 66 to 199 s each on 16 vCPUs (AMD EPYC, Intel Xeon).", "r²SCAN+rVV10 single point in our DFT code, with a search for lower electronic states, 13 runs (84 to 99 atoms): 108 to 457 s each on 16 vCPUs (AMD EPYC, AMD EPYC 9755, Intel Xeon).", "r²SCAN+rVV10 relaxation of a molecule in our DFT code, with the learned potential PET-MAD choosing the steps, 3 runs (8 to 15 atoms): 23 to 30 s each on 8 vCPUs (AMD EPYC).", "r²SCAN+rVV10 single point of a molecule in our DFT code, with a search for lower electronic states, 3 runs (8 to 15 atoms): 24 to 37 s each on 8 vCPUs (AMD EPYC).", "r²SCAN+rVV10 search for saddles and their ends in our DFT code, with the learned potential PET-MAD choosing the steps (99 atoms): 1,205 s on 16 vCPUs (AMD EPYC).", "search for the lowest product with the learned potential PET-MAD and D3(BJ) (99 atoms): 522 s on 16 vCPUs (AMD EPYC).", "rev-vdW-DF2 single point of a molecule in our DFT code, with a search for lower electronic states, 2 runs (8 to 15 atoms): 21 to 22 s each on 8 vCPUs (AMD EPYC, Intel Xeon).", "RPBE single point of a molecule in our DFT code, with a search for lower electronic states, 2 runs (8 to 15 atoms): 12 to 13 s each on 8 vCPUs (AMD EPYC).", "HSE06-D3(BJ) single point of a molecule in our DFT code, with a search for lower electronic states, 2 runs (8 to 15 atoms): 21 to 31 s each on 8 vCPUs (AMD EPYC).", "ωB97M-V single point of a molecule in our DFT code, with a search for lower electronic states, 2 runs (8 to 15 atoms): 64 to 85 s each on 8 vCPUs (AMD EPYC).", "rev-vdW-DF2 single point in our DFT code, with a search for lower electronic states (84 atoms): 106 s on 16 vCPUs (AMD EPYC).", "RPBE single point in our DFT code, with a search for lower electronic states (84 atoms): 85 s on 16 vCPUs (Intel Xeon).", "HSE06-D3(BJ) single point in our DFT code, with a search for lower electronic states (84 atoms): 22 s on one H200.", "ωB97M-V single point in our DFT code, with a search for lower electronic states (84 atoms): 54 s on one H200.", "rev-vdW-DF2 single points on 4 structures in our DFT code, with a search for lower electronic states (99 atoms): 372 s on 16 vCPUs (AMD EPYC).", "RPBE single points on 4 structures in our DFT code, with a search for lower electronic states (99 atoms): 202 s on 16 vCPUs (AMD EPYC).", "HSE06-D3(BJ) single points on 4 structures in our DFT code, with a search for lower electronic states (99 atoms): 3,357 s on 16 vCPUs (AMD EPYC).", "ωB97M-V single points on 4 structures in our DFT code, with a search for lower electronic states (99 atoms): 9,464 s on 16 vCPUs (AMD EPYC).", "r²SCAN+rVV10 force constants by finite differences in our DFT code, 5 runs (84 to 99 atoms): 318 to 3,188 s each on 16 vCPUs (AMD EPYC, AMD EPYC 9755, Intel Xeon).", "r²SCAN+rVV10 force constants by finite differences in our DFT code, 2 runs (8 to 15 atoms): 139 to 469 s each on 8 vCPUs (AMD EPYC).", "single points of a molecule or a capped cluster in HSE06-D3(BJ), ωB97M-V, r²SCAN+rVV10, in a triple-zeta basis, in our DFT code, 7 runs (6 to 21 atoms): 7 to 16 s each on 8 vCPUs (AMD EPYC).", "CCSD(T) of a molecule or a capped cluster in a triple-zeta basis, with MP2 in a quadruple-zeta one, in our DFT code, 3 runs (6 to 15 atoms): 7 to 57 s each on 8 vCPUs (AMD EPYC, Intel Xeon).", "CCSD(T) of a molecule or a capped cluster in a triple-zeta basis, with MP2 in a quadruple-zeta one, in our DFT code, 4 runs (13 to 21 atoms): 76 to 190 s each on 16 vCPUs (AMD EPYC, Intel Xeon)."]}